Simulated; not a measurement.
{"formula": "CrOCl", "space_group": "Pmmn", "property": "relaxed structure and ground state", "method": {"name": "r²SCAN", "program": "ABINIT 10.8.3", "in_general": "The crystal is relaxed with density functional theory in ABINIT, a plane-wave PAW code, using r²SCAN, a meta-GGA functional, with spin. DFT starts from a learned potential's guess (PET-MAD or PET-OMat) where that lies near the starting structure, and from the starting structure too where the guess goes far. A few collinear magnetic orders are tried wherever a moment survives, and the relaxation keeps the starting symmetry unless such an order lowers it. All this is at 0 K, for perfectly ordered crystals, without zero-point energy, spin–orbit coupling, a Hubbard U or long-range dispersion forces. ABINIT's PAW files are the JTH set, which was made with PBE.", "caveats": ["With this program's PAW files, the formation energies of some oxides, nitrides and fluorides lay 0.04 to 0.07 eV per atom from another program's in tests."]}, "caution": "Some of these results are doubtful; see the notes after them.", "structure": {"origin_choice": 2, "cell": {"a": 3.195, "b": 3.862, "c": 8.052}, "sites": [["Cr", "2a", 0.25, 0.25, 0.1044], ["O", "2b", 0.25, 0.75, 0.0511], ["Cl", "2b", 0.25, 0.75, 0.6853]], "relaxed_in": "r²SCAN", "starting_structure": "a calculated one from the Materials Project", "before_relaxation": {"space_group": "Pmmn", "origin_choice": 2, "cell": {"a": 3.19, "b": 3.867, "c": 7.952}, "sites": [["Cr", "2a", 0.25, 0.25, 0.106], ["O", "2b", 0.25, 0.75, 0.0522], ["Cl", "2b", 0.25, 0.75, 0.6814]]}}, "values": {"volume_Å3_per_atom": 16.56, "density_g_per_cm3": 3.46, "formation_energy_eV_per_atom": -2.017, "band_gap_eV": 1.58, "least_direct_gap_eV": 1.76, "magnetic_order": "ferromagnetic", "net_spin_moment_μB_per_formula_unit": 3.0, "largest_atomic_spin_moment_μB": 2.45}, "notes_on_the_results": {"notes": ["Relaxed CrOCl: space group Pmmn, 6 atoms in the primitive cell, 16.56 Å³ per atom, 3.46 g/cm³", "Neighbours: Cr has 4 O (2 at 1.98 and 2 at 2.03 Å) and 2 Cl at 2.33 Å [CrO₄Cl₂ octahedron, angles 82 to 104°]. O has 4 Cr (2 at 1.98 and 2 at 2.03 Å). Cl has 2 Cr at 2.33 Å (87° apart). The shortest Cr–Cr distance is 3.02 Å.", "The strongest bonds, judged by their lengths, form layers, and the shortest contact between those is Cl–Cl at 3.90 Å.", "Formation energy: −2.017 eV per atom, from antiferromagnetic bcc Cr (space group Im-3m), O₂ molecules and Cl₂ molecules.", "Magnetism: undecided, since the lowest states are too close to rank with confidence. One has opposed spins and no net moment, and the results here are for another, which is ferromagnetic, with a net moment of 3.00 μB per formula unit (μ₀M = 0.704 T). The pairs that O bridges at over 140° are Cr–O–Cr at 3.86 Å (155°). The moments within atomic spheres, whose radii are about 0.4 of each atom's shortest bond and so grow with it, are Cr 2.45 μB.", "This is the lowest state found from ten collinear starts. On the structure relaxed from parallel spins, rougher runs with fewer k-points give the states these energies in meV per Cr, by the share of Cr–Cr pairs that are opposed: 1/4 at 3.02 Å, none at 3.86 Å and 3/4 at 6.86 Å, −1.1; parallel, 0; none at 3.02 Å, none at 3.86 Å and all at 6.86 Å, +0.1; 1/4 at 3.02 Å, none at 3.86 Å and 1/4 at 6.86 Å, +2.5; half at 3.02 Å, all at 3.86 Å and half at 6.86 Å, +25. With each relaxed and with the full k-points, the best other state lies 0.1 meV per Cr higher. The gap depends on the order: in r²SCAN and on the same k-points, the other state, with opposed spins and no net moment, has a gap that is 0.05 eV wider. In the rougher runs, an opposed order at −1.1 meV per Cr has a gap in r²SCAN that is 0.30 eV wider than parallel spins'. The list leaves out further states, from +6.8 up.", "By our own fit to the orders' energies, the couplings compete. So a non-collinear order, which this search leaves out, may be lower.", "Band gap (r²SCAN): 1.58 eV, indirect, from the zone-boundary point k = (0, 0, 0.5) to a point near k = (0.31, 0, 0.5). Both edges belong to the majority spin. The least direct gap within one spin is 1.76 eV, at the zone-boundary point k = (0, 0, 0.5). Here k is in the reciprocal axes of the conventional cell."], "on_the_method": {"caveats": ["By our own fit to the orders' energies, the couplings compete. So a non-collinear order, which this search leaves out, may be lower."]}}, "run_times": {"this_calculation": ["ABINIT, r²SCAN single point, 14 runs: from 47 s (6 atoms, 48 k-points, light settings) to 62 min (24 atoms, 56 k-points, spin-polarised) on 16 vCPUs (AMD EPYC), summing to 1.9 h.", "The learned potential PET-OMat, finite-difference Hessian to precondition DFT's relaxation, 6 runs: from 8 s (12 atoms) to 12 s (6 atoms) on 4 vCPUs, summing to 61 s.", "ABINIT, r²SCAN relaxation, 8 runs (spin-polarised): from 9.2 min (6 atoms, 210 k-points, 3 steps) to 2.7 h (24 atoms, 16 k-points, 9 steps) on 16 vCPUs, summing to 11 h.", "ABINIT, r²SCAN single point with band energies (6 atoms, 224 k-points, bands at 126 k-points, spin-polarised): 12 min on 16 vCPUs (AMD EPYC).", "Together these used 207 vCPU-hours."]}}